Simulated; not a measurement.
{"formula": "Rb3GeF7", "space_group": "P4/mbm", "property": "relaxed structure and formation energy", "method": {"name": "r²SCAN", "program": "dft", "known_error": "On oxides and halides in our tests, it missed measured formation enthalpies by 0.07 eV per atom and volumes by 1% on average. Its competing phases and elements may have used any of our builds. Put on one zero, their energies agreed within 0.13 meV per atom in nine of ten, but about one magnetic run in fifty ended in another state."}, "notes": ["A learned potential took the relaxation's first steps, and DFT finished it. No distortion of lower symmetry was looked for, except any that an order of spins or orbitals brings, so the crystal may be unstable against one.", "The hull is built from a list of measured and predicted phases of these elements, in the same method. Most of those were relaxed by a learned potential and then loosely by DFT, which in a few left the potential's cell as it was.", "A label such as Rb1 counts that element's sites, in the structure's order.", "The formation energy is relative to bcc Rb, diamond Ge and F₂ molecules.", "Our list of phases has no other structure of this formula, so none was compared.", "The relaxed crystal is itself among the listed phases, one from the Materials Project.", "The gap of a halide in r²SCAN is typically 25 to 35% too narrow, by our tests."], "structure": {"cell": {"a": 8.002, "c": 5.893}, "sites": [["Rb", "2a", 0, 0, 0], ["Rb", "4h", 0.1911, 0.6911, 0.5], ["Ge", "2d", 0, 0.5, 0], ["F", "2b", 0, 0, 0.5], ["F", "4g", 0.159, 0.659, 0], ["F", "8k", 0.3885, 0.8885, 0.2188]], "relaxed_in": "r²SCAN", "before_relaxation": {"source": "a calculated one from the Materials Project", "space_group": "P4/mbm", "cell": {"a": 8.005, "c": 5.878}, "sites": [["Rb", "2a", 0, 0, 0], ["Rb", "4h", 0.1914, 0.6914, 0.5], ["Ge", "2d", 0, 0.5, 0], ["F", "2b", 0, 0, 0.5], ["F", "4g", 0.1596, 0.6596, 0], ["F", "8k", 0.3883, 0.8883, 0.2201]]}}, "values": {"formation_energy_eV_per_atom": -2.981, "energy_above_hull_meV_per_atom": 0, "cohesive_energy_eV_per_atom": 4.1, "band_gap_eV": 5.67, "gap_is_direct": true, "least_direct_gap_eV": 5.67, "density_g_per_cm3": 4.07, "volume_Å3_per_atom": 17.15, "magnetic_order": "none", "dimensions_of_bonding": 3, "is_polar": false, "nearest_neighbours_Å": {"Ge–F": 1.8, "Rb–F": 2.78}, "neighbours": {"Rb1": "6 F (2 at 2.95 and 4 at 3.01 Å) [RbF₆ octahedron; 8 more F at 3.48 Å]", "Rb2": "10 F at 2.78 to 3.00 Å", "Ge": "6 F at 1.80 Å [GeF₆ octahedron]", "F1": "6 Rb (4 at 2.91 and 2 at 2.95 Å)", "F2": "1 Ge at 1.80 Å and 4 Rb (2 at 2.97 and 2 at 3.01 Å)", "F3": "1 Ge at 1.80 Å and 3 Rb (1 at 2.78 and 2 at 3.00 Å)"}, "shortest_distances_of_other_pairs_Å": {"Rb–Ge": 3.66}, "lowest_mixture_of_other_formulas": [{"formula": "Rb2GeF6", "space_group": "P-3m1", "share_of_atoms": 0.818, "formation_energy_eV_per_atom": -3.003, "structure_is_from": "the Materials Project"}, {"formula": "RbF", "space_group": "Fm-3m", "share_of_atoms": 0.182, "formation_energy_eV_per_atom": -2.87, "structure_is_from": "the Materials Project"}], "energy_above_that_mixture_meV_per_atom": -2}, "notes_on_the_results": {"notes": ["No moments survive from a start with parallel spins.", "The band gap is direct, at Γ."]}, "run_times": {"relaxation_and_ground_state": ["The learned potential PET-MAD, first guess at the structure, which DFT may not use (22 atoms): 12 s on 4 vCPUs (Intel Xeon).", "r²SCAN single point, 2 runs (22 atoms): 22 s (24 k-points, spin-polarised) and 31 s (175 k-points) on 4 vCPUs (Intel Xeon).", "r²SCAN relaxation (22 atoms, 24 k-points, 3 steps): 20 s on 4 vCPUs (Intel Xeon).", "r²SCAN single point with band energies (22 atoms, 24 k-points, bands at 58 k-points): 12 s on 16 vCPUs (Intel Xeon).", "r²SCAN single point with band energies (22 atoms, 24 k-points, bands at 5 k-points): 23 s on 4 vCPUs (Intel Xeon).", "Together these used 10 vCPU-minutes."]}}